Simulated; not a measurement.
{"what": "Modifying a surface, as before an etch: added H, on bare Rh(111)", "coverage": "4 H atoms in the cell, which is 5.4 per nm², or 1/3 for each (1×1) cell of the unreconstructed face", "series": "The coverage changes, through 1, 3, 4, 6, 9, 12 and 18 in the cell.", "method": "Plane-wave PAW DFT in our DFT code, with a smooth cutoff centred on 570 eV, a shifted 4×4 mesh, a dipole correction, and Gaussian smearing of 0.2 eV, extrapolated to zero. Slabs and gases were relaxed in r²SCAN+rVV10. RPBE and rev-vdW-DF2 are single points on the r²SCAN+rVV10 structures and lattice, and of those only rev-vdW-DF2 has dispersion. The cell keeps the untreated lattice, so a modified layer can be strained. Energies have no zero-point, thermal or spin–orbit terms, and none is a barrier. Each slab's energy had a search for lower electronic states, spin-polarised ones included. Each gas is the lowest of a few shapes, in each functional's own lowest spin, which needn't be the measured ground state.", "starting_surface": "Rh₆₀, over 74.6 Å². The slab was cut from the bulk crystal, with 5 atomic layers. The lowest 2 are held at the bulk's places.", "search": "Basin hopping with short anneals, on the learned potentials PET-MAD-XS and PET-MAD-S (1.6), which have no spin, tried 8,184 structures, with the added atoms on the surface, in its bonds and beneath it. The lowest structures with other added elements were also tried here, first on a learned potential. The surface's own atoms could move, but none was added or lost. A structure didn't count if a molecule had come off (but for a hydride that hydrogen bonds hold), if two like added atoms had bonded, if one lay among the held atoms, or if it stood over 6 Å above the starting top. DFT calculated 16 of them and relaxed 5, with PET-MAD-S choosing the optimiser's steps. The lowest in this cell needn't be the real surface's form, nor one that it can reach.", "known_errors": "This kind's check against measurements passed for structures, and missed for energies and levels. In r²SCAN+rVV10, 25 bond lengths of adatoms on metals, Si and Ge were off by a mean 1.3% (0.03 Å), and the commonest site was right in all 30 layers, though for I on Ni(100) the lowest structure was a rebuilt one, and not the measured overlayer. It overbound H, O, Cl and I on metals by a mean 12% of the bond to the free atom (0.41 eV in 14 cases, against a mark of 8%), and by 28% in the four with a halogen. On those 14, rev-vdW-DF2 erred by 12% and RPBE by 5%. They take the lowest calculated coverage, which can be below the measured one. In r²SCAN+rVV10, eight changes of a work function, ionisation energy or electron affinity were off by a mean 38% (0.51 eV, against a mark of 25%), and 11 of 12 measured signs were right. The largest error was 87% (2.6 eV), for O on diamond, where the search found a rebuilt layer that the real surface needn't have. Against nine measured enthalpies of reactions among main-group gases, the bare electronic energies were off by a mean 2% (0.16 eV) in r²SCAN+rVV10, 8% in RPBE, 5% in rev-vdW-DF2 and 2% in HSE06. Against four of tungsten's fluorides, which also lack spin–orbit coupling, r²SCAN+rVV10 overbound by a mean 7% (0.9 eV). Removal energies haven't been checked against measurements, and aren't etch rates. They can jump by several eV between coverages, with how well the hole heals. Of about 1,600 whose remaining atoms another calculation also reached, a fifth were over 10% lower with the rest in its lowest known form. RPBE's removal energies can be far below the others'. In one test each on Si, TiN and HfO₂, relaxing the slabs in RPBE at its own volume raised them by 1, 5 and 19% (up to 0.65 eV), which closed under a fifth of that difference. A second search, twice as hard and from another seed, ended over 0.05 eV a cell above or below the first in 3 of 78 plain overlayers, and in 33 of 76 rebuilt layers. Those 33 differed by a median 3% of the mean reaction energy (0.04 eV), and four by over 10%. On the same structures and one k-point, VASP differed from our DFT code by a mean 0.7% in both 173 reaction energies (0.01 eV) and 100 removal energies (0.03 eV).", "doubts": ["Some of these results are doubtful; see the notes after them."], "lowest_structure_in_r²SCAN+rVV10": "The added atoms lie on the surface, and break none of its back bonds.", "reaction_energies_eV (negative is downhill)": [{"reaction": "1/2 H₂(g) → H(surface)", "mean_from_the_starting_surface": {"r²SCAN+rVV10": -0.62, "RPBE": -0.36, "rev-vdW-DF2": -0.52}, "methods_on_its_sign": "they agree", "mean_from_3_to_4_in_the_cell": {"r²SCAN+rVV10": -0.62, "RPBE": -0.36, "rev-vdW-DF2": -0.51}}, {"reaction": "H(g) → H(surface)", "mean_from_the_starting_surface": {"r²SCAN+rVV10": -2.96, "RPBE": -2.65, "rev-vdW-DF2": -2.95}, "methods_on_its_sign": "they agree"}], "taking_off_an_atom": {"about": "The energy to take one atom of the surface into the gas, alone or with ligands from within 5 Å. PET-MAD-S ranked up to 12 unlike atoms that have enough within that reach, mostly with only their own and the nearest others, and DFT relaxed what the easiest of those left behind. That had no further search, so each value is an upper bound on its reaction's energy in this cell. A lone atom was taken from a modified site. Bonds and moves are net changes, since a like atom can drop into the hole. Only these products were tried.", "from_this_surface": [{"leaves_as": "Rh(g)", "its_unpaired_electrons_in_r²SCAN+rVV10": 3, "energy_eV": {"r²SCAN+rVV10": 7.14, "RPBE": 6.06, "rev-vdW-DF2": 7.38}, "methods_on_the_sign": "they agree", "bonds_cut": {"Rh–Rh": 9, "Rh–H": 1}, "atoms_tried": 1, "largest_move_of_the_rest_Å": 0.19, "doubts": ["Some of these results are doubtful; see the notes after them."], "notes_on_the_results": {"doubts": ["It's magnetic in r²SCAN+rVV10 (10.4 μB over all atoms) but hardly or not at all in RPBE, so that may be r²SCAN's known excess of magnetism.", "In r²SCAN+rVV10 the program warned of: unconfirmed state.", "In RPBE the program warned of: unconfirmed state.", "In rev-vdW-DF2 the program warned of: unconfirmed state."]}}], "from_the_starting_surface": [{"leaves_as": "Rh(g)", "its_unpaired_electrons_in_r²SCAN+rVV10": 3, "energy_eV": {"r²SCAN+rVV10": 7.18, "RPBE": 6.11, "rev-vdW-DF2": 7.41}, "methods_on_the_sign": "they agree", "bonds_cut": {"Rh–Rh": 9}, "atoms_tried": 1, "largest_move_of_the_rest_Å": 0.04, "doubts": ["Some of these results are doubtful; see the notes after them."], "notes_on_the_results": {"doubts": ["It's magnetic in r²SCAN+rVV10 (10.7 μB over all atoms) but hardly or not at all in RPBE, so that may be r²SCAN's known excess of magnetism.", "In r²SCAN+rVV10 the program warned of: unconfirmed state.", "In RPBE the program warned of: unconfirmed state.", "In rev-vdW-DF2 the program warned of: unconfirmed state."]}}]}, "the_modified_layer": {"about": "All in r²SCAN+rVV10, as means over each group. For the surface's own atoms, two numbers are the values before and after the modification. Bonds are judged by distance. A back bond joins two of the starting surface's atoms, other than H and terminal groups, and counts as broken once it's 25% longer or another atom has gone into it. ICOHP (more negative for a stronger covalent bond, and not a bond energy) and the bond order ICOBI come from our DFT code's own, still provisional projection, and compare only between bonds of the same elements. Bader's charges are left out where their basins are in doubt. Löwdin's depend on the projection, and show only trends.", "added_atoms": [{"atoms": "4 H, bonded to 3 Rh, in an fcc hollow", "height_over_those_Å": 0.97, "Bader_charge_e": -0.18, "Löwdin_charge_e": -0.17, "H–Rh": {"length_Å": 1.844, "ICOHP_eV": -1.64, "ICOBI": 0.24}}], "lowest_and_highest_added_atom_over_the_starting_top_Å": [0.99, 0.99], "mean_distance_to_the_nearest_like_added_atom_Å": {"H": 4.64}, "the_surface's_atoms": [{"atoms": "12 Rh, bonded to 1 H of the added atoms", "rise_Å": 0.02, "Bader_charge_e": [-0.05, 0.02], "change_of_Löwdin_charge_e": 0.06, "size_of_the_Hirshfeld_moment_μB": [0.26, 0.2], "back_bonds_an_atom": {"before": 9.0, "kept": 9.0}, "kept_back_bonds": {"to": "Rh", "length_Å": [2.668, 2.673], "ICOHP_eV": [-1.27, -1.2], "ICOBI": [0.255, 0.235]}}], "broken_back_bonds_in_the_cell": 0, "the_cell's_net_and_summed_absolute_moments_μB": {"before": [8.81, 10.3], "after": [1.46, 10.1], "note": "5.8 of that last sum lies on the held atoms at the slab's back, and not in the modified layer."}}, "levels_eV": {"work_function_before_and_after": {"r²SCAN+rVV10": [5.24, 5.34], "RPBE": [4.99, 5.08], "rev-vdW-DF2": [5.44, 5.5]}, "its_change": {"r²SCAN+rVV10": 0.1, "RPBE": 0.09, "rev-vdW-DF2": 0.05}}, "other_structures": {"others_that_r²SCAN+rVV10_relaxed_to_within_0.01_to_0.2_eV_a_cell": 2, "some_with_other_sites_or_bonds (which needn't be the next lowest)": [{"r²SCAN+rVV10_energy_above_this_one_eV_a_cell": 0.09, "added_atoms": "3 H bonded to 3 Rh, in an hcp hollow; 1 H bonded to 3 Rh, in an fcc hollow. Broken bonds of the surface's own: 0."}, {"r²SCAN+rVV10_energy_above_this_one_eV_a_cell": 0.51, "added_atoms": "4 H bonded to 3 Rh. Broken bonds of the surface's own: 48. New ones: 48."}]}, "structure": {"about": "Relaxed in r²SCAN+rVV10, in Cartesian Å, and without its 36 deepest atoms.", "cell": [[9.279, 0.0, 0.0], [-4.639, 8.036, 0.0], [0.0, 0.0, 28.0]], "added": ["H 6.96 1.34 11.69", "H 2.32 1.34 11.69", "H 0.00 5.36 11.69", "H 4.64 5.36 11.69"], "others": ["Rh -3.07 5.36 10.72", "Rh -0.75 1.34 10.72", "Rh 1.57 5.36 10.72", "Rh 3.89 1.34 10.72", "Rh -3.10 8.02 10.72", "Rh 1.54 8.02 10.72", "Rh 3.86 4.00 10.72", "Rh -0.78 4.00 10.72", "Rh -0.78 6.71 10.72", "Rh 1.54 2.70 10.72", "Rh 6.18 2.70 10.72", "Rh 3.86 6.71 10.72", "Rh 0.77 6.69 8.55", "Rh 5.41 6.69 8.55", "Rh 7.73 2.68 8.55", "Rh 3.09 2.68 8.55", "Rh 0.77 1.34 8.55", "Rh -1.55 5.36 8.55", "Rh 3.09 0.00 8.55", "Rh 0.77 4.02 8.55", "Rh 5.41 1.34 8.55", "Rh 3.09 5.36 8.55", "Rh 7.73 0.00 8.55", "Rh 5.41 4.02 8.55"]}, "second_search": {"method": "A random sample of series was searched again, twice as hard and from another seed, with the same DFT. The rest of this record is the first search's.", "lowest_structure_in_r²SCAN+rVV10": "The added atoms lie on the surface, and break none of its back bonds.", "mean_energy_of 1/2 H₂(g) → H(surface), eV": {"r²SCAN+rVV10": -0.62, "RPBE": -0.36, "rev-vdW-DF2": -0.52}, "change_of_the_work_function_eV": {"r²SCAN+rVV10": 0.1, "RPBE": 0.09, "rev-vdW-DF2": 0.05}}, "notes_on_the_results": {"doubts": ["It's magnetic in r²SCAN+rVV10 (10.1 μB over all atoms) but hardly or not at all in RPBE, so that may be r²SCAN's known excess of magnetism.", "In r²SCAN+rVV10 the program warned of: unconfirmed state.", "In RPBE the program warned of: unconfirmed state.", "In rev-vdW-DF2 the program warned of: unconfirmed state.", "Of the starting surface: It's magnetic in r²SCAN+rVV10 (10.3 μB over all atoms) but hardly or not at all in RPBE, so that may be r²SCAN's known excess of magnetism."]}, "run_times": ["r²SCAN+rVV10 relaxation of the starting surface in our DFT code, with other functionals' single points (60 atoms): 2,460 s on 16 vCPUs (AMD EPYC).", "r²SCAN+rVV10 relaxations of a gas in our DFT code, with other functionals' single points, 3 runs (1 to 2 atoms): 29 to 394 s each on 8 vCPUs (AMD EPYC).", "relaxations with the treatment undone, on the learned potential PET-MAD-S (1.6): 12 s on 32 vCPUs (AMD EPYC 9755).", "r²SCAN+rVV10 relaxations of the surfaces that products leave behind, in our DFT code, with other functionals' single points, 2 runs (59 to 63 atoms): 1,596 to 2,905 s each on 32 vCPUs (AMD EPYC).", "basin hopping on the learned potentials PET-MAD-XS and PET-MAD-S (1.6), 4 runs (64 atoms): 595 to 1,458 s each on 16 vCPUs (AMD EPYC, Intel Xeon).", "r²SCAN+rVV10 relaxations of a coverage's candidates in our DFT code, with other functionals' single points, 2 runs (64 atoms): 11,699 to 12,645 s each on 32 vCPUs (AMD EPYC).", "relaxations with a learned potential, and not DFT (64 atoms): 1 s on one shared H100."]}